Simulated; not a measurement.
{"formula": "Gd2GeO5", "space_group": "C2/c", "property": "band gap and magnetic moments under pressure", "method": {"name": "r²SCAN, from cells of slightly less and more volume with the shape and atoms relaxed, at 0 K", "program": "dft", "known_error": "In our tests of r²SCAN on nine mostly stiff crystals without moments, the gap's dE/d ln V was on average 1.0 eV from the measured one and its dE/dP 7 meV per GPa, though a soft crystal's error per GPa can be many times that, and those tests say nothing of a magnet's slopes."}, "notes": ["The remaining notes are on the crystal's structure and ground state.", "The gap in r²SCAN is typically 20 to 30% too narrow, by our tests.", "r²SCAN can choose the wrong magnetic order, or give one to a crystal that really has none."], "caution": "Some of these results are doubtful; see the notes after them.", "values": {"gap_slope_with_pressure_meV_per_GPa": null, "gap_slope_with_log_volume_eV": null, "least_direct_gap_slope_with_log_volume_eV": null, "log_moment_slope_with_log_volume": 0.01, "hydrostatic_bulk_modulus_GPa": 72.5}, "structure": {"cell": {"a": 15.022, "b": 6.914, "c": 10.613, "beta": 121.88}, "sites": [["Gd", "8f", 0.0351, 0.2434, 0.4636], ["Gd", "8f", 0.1381, 0.1296, 0.8358], ["Ge", "8f", 0.1839, 0.4064, 0.3095], ["O", "8f", 0.0171, 0.0965, 0.8978], ["O", "8f", 0.0848, 0.4987, 0.6388], ["O", "8f", 0.1163, 0.2036, 0.3199], ["O", "8f", 0.198, 0.1513, 0.674], ["O", "8f", 0.203, 0.4299, 0.9473]], "relaxed_in": "r²SCAN", "starting_structure": "a calculated one from the Open Quantum Materials Database"}, "ground_state": {"method": "r²SCAN", "program": "dft", "energy_above_hull_meV_per_atom": 0, "band_gap_eV": 4.53, "magnetic_order": "antiferromagnetic"}, "notes_on_the_results": {"notes": ["With 2% less and more volume (steps of 0.02 in ln V), and the shape and atoms relaxed, in the same magnetic order, the pressure changes by +1.39 and −1.51 GPa, which is a bulk modulus of 72.5 GPa. Each 1% of volume changes a by 0.10%, b by 0.46% and c by 0.40%, and the angles too.", "The r²SCAN gap changes by +31 meV when squeezed and by −45 meV when stretched. Those make no single slope. The squeezed side alone gives a dE/d ln V of −1.55 eV and the stretched side −2.25, and neither counts as a result.", "The least direct gap changes by +31 meV when squeezed and by −45 meV when stretched. Those make no single slope. The squeezed side alone gives a dE/d ln V of −1.55 eV and the stretched side −2.25, and neither counts as a result.", "The integral of the spin density's size, which is 1.76 μB per atom, changes by −0.01% when squeezed and by +0.02% when stretched, so d ln m/d ln V is 0.01."]}, "run_times": {"this_property": ["r²SCAN relaxation in a fixed cell, 9 runs (32 atoms, 100 k-points, spin-polarised): from 2.9 min (4 steps) to 4.6 min (5 steps) on 16 vCPUs (AMD EPYC), summing to 33 min.", "r²SCAN single point with band energies, 3 runs (32 atoms, 100 k-points, bands at 49 k-points, spin-polarised): 1.7 to 1.8 min each on 16 vCPUs (AMD EPYC), summing to 5.2 min.", "Together these used 10 vCPU-hours."]}}